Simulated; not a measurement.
{"formula": "NiPd3Se8", "space_group": "C2/m", "property": "electric field gradients and quadrupole couplings", "method": {"name": "r²SCAN+rVV10", "program": "dft", "known_error": "In our tests on 74 crystals, 83 quadrupole couplings of various elements lay typically 10% from the measured ones, and within 25% four times in five, though small ones can be far off."}, "caution": "Some of these results are doubtful; see the notes after them.", "structure": {"cell": {"a": 9.824, "b": 7.406, "c": 8.073, "beta": 127.48}, "sites": [["Ni", "2a", 0, 0, 0], ["Pd", "2b", 0, 0.5, 0], ["Pd", "4f", 0.25, 0.25, 0.5], ["Se", "4i", 0.1994, 0, 0.6671], ["Se", "4i", 0.2886, 0, 0.3199], ["Se", "8j", 0.049, 0.2399, 0.8406]], "relaxed_in": "r²SCAN+rVV10", "starting_structure": "a calculated one from the Alexandria database"}, "values": {"sites": null}, "ground_state": {"method": "r²SCAN+rVV10", "program": "dft", "energy_above_hull_meV_per_atom": 7, "magnetic_order": "none"}, "notes_on_the_results": {"notes": ["The gradients are for atoms at rest. Vzz is the tensor's principal value of largest size, in 10²¹ V/m², and η its asymmetry. C_Q is the size of eQVzz/h, for ⁶¹Ni, which has spin 3/2 and Q = +162 mb (Stone, IAEA, INDC(NDS)-0833, 2021). A site's number counts its element's sites in the structure's order. None is given as a value, since a gradient at Ni didn't settle.", "The gradient at Ni didn't settle, since its Vzz of about +0.55 changes by 0.16 on a coarser mesh of k-points.", "Vzz at other sites: Pd1 +2.07, Pd2 +2.06, Se1 +5.71, Se2 +3.12, Se3 +5.97. Vzz at Pd is unsure, since it's what is left of large parts that cancel, on which our codes have disagreed.", "At another element's site that isn't called unsure, a coarser mesh of k-points may change the gradient by up to a quarter, or by 0.04 × 10²¹ V/m² where it is small."]}, "run_times": {"this_property": ["r²SCAN+rVV10 single point with electric field gradients, 2 runs (12 atoms): 17 s (384 k-points) and 28 s (800 k-points) on 16 vCPUs (AMD EPYC)."]}}